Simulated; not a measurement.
{"defect": "O in place of N", "passivant": "H", "place": "1.4 Å into the Al₀.₂₅Ga₀.₇₅N from interface 1, the metal face, (0001), of Al₀.₂₅Ga₀.₇₅N under Si₃N₄", "stack": "Si₃N₄ on the polar faces of Al₀.₂₅Ga₀.₇₅N", "series": ["H beside O on the N site of Al₀.₂₅Ga₀.₇₅N in a stack of Si₃N₄ on the polar faces of Al₀.₂₅Ga₀.₇₅N, by its depth at interface 1, the metal face, (0001), of Al₀.₂₅Ga₀.₇₅N under Si₃N₄"], "model": "The clean cell has 292 atoms and is 11.5 × 11.5 Å in the plane. It repeats 12 Å of Al₀.₂₅Ga₀.₇₅N and 11 Å of amorphous Si₃N₄, with no vacuum. In the plane the Al₀.₂₅Ga₀.₇₅N has r²SCAN's lattice constant of GaN (a = 3.184 Å). About a quarter of each plane's cations are Al, at random, but its band edges are an ordered alloy's. The film is one small network of about 3.0 g/cm³, which stands in for the glass. 10% of its atoms are H, which its band edges and permittivity leave out. Interface 1 has ten Ga–N and three Al–N bonds to the film. Interface 2 has seven N–Si bonds to the film, with three threefold N atoms left unbonded to it. Both faces' bonding was chosen by counting electrons, to fill every bond and to offset the crystal's polarisation. In r²SCAN the highest filled level, which lies mostly on N in the film, is 0.5 eV over the channel's valence edge. The cell has one twofold N atom, five fourfold N atoms and one fivefold Si atom. The cell has the bonds of a model of Si₃N₄ on the polar faces of GaN. That is one of 48 networks that were annealed by switching bonds under a model of springs, with 21 H atoms on chosen sorts of site. The learned potential PET-MAD relaxed the lowest, and r²SCAN chose among eight for a low energy, a clean gap, a small field in the channel and a usual density. The cell was aged until 47 anneals and pushes with PET-MAD proposed nothing that r²SCAN put 0.01 eV lower. r²SCAN then relaxed its atoms and its period. A real interface has many local structures, and this is only one.", "method": "Plane-wave PAW DFT in our DFT code, with waves that fade out about a cutoff of 510 eV and end at 561, the one k-point (¼, ¼, ¼) and 0.01 eV of Gaussian smearing. The meta-GGA r²SCAN and the screened hybrid HSE06 each relaxed all the atoms, at a fixed lattice. The learned potential PET-MAD, which knows no charge, relaxed 52 starts of the bare defect and 142 with the passivant, and proposed their forms. Rough neutral single points, and then the relaxed states' orbitals, suggested which charges could be stable with the Fermi level between about 0.0 and 5.2 eV on HSE06's scale below. No charge past ±4 was tried, nor past ±2 in a cell that differs from the clean one only by an O atom or an added H. r²SCAN relaxed the likeliest forms, and any that were built by rule, with the charge +1, 0 or −1 when bare and +2, +1 or 0 with the passivant. In each charge that the bare defect or the passivated one held, it also relaxed any new form among the lowest two that another learned potential found from those forms and 32 or more distortions. For the bare and the passivated defect that search had two rounds, whose starts and forms are counted together, repeats included. The second had more and other distortions, and handed up to twice as many forms to r²SCAN. Since the first binding energies suggested that the two cells had settled differently, each was then also started from the other's stable states, with the passivant taken out or put in as ions. HSE06 relaxed the lowest of them, and further starts. Each charge's lowest state was then solved again with a free spin and a search for lower electronic states. A charge counts only if it stays at the defect, and its periodic images are removed by this study's own solution of Komsa and Pasquarello's model for layered dielectrics. The single points are only of the charges that HSE06 holds. So small a cell can't show a shallow level. A layer's band edges are calculated apart, in the same functional on a k-mesh, and lined up by the potential at its inner atoms. They are the bulk material's, and lack a thin layer's confinement, though a monolayer's are those of the lone sheet. A crystal's have r²SCAN's shift from spin–orbit coupling, which nothing else has, and a glass's lie in the tails of its bands. No energy has vibrations or temperature.", "known_errors": "Against 10 measured activation energies of H₂'s reaction with dangling bonds and of the H's loss, with zero-point terms, HSE06 was 0.35 eV off on average (16% of their size). That missed our marks, but beat predicting no change between like cases. The others' mean misses were: HISS 0.36 eV (17%), r²SCAN 0.39 eV (18%). At the Si and Ge of a channel, its barriers counted from H₂ in the gas were on average 0.33 eV too low (21%), and its energies to free an H atom 0.48 eV too high (18%). Some of the measured barriers count from H₂ dissolved in the oxide, which could move that first error by 0.1 eV (6%) either way. Those are all in Si, SiGe, SiC or SiO₂, and no other material's, passivant's or step's energy was checked. r²SCAN's anharmonic X–H stretches were on average 2.6% from 12 measured ones, some of them on free surfaces. That failed our check, as it did no better between like cases than predicting no change. Against 10 measured levels of dangling bonds at Si and SiC under SiO₂, HSE06 was 0.58 eV off on average (28% of the gap). That failed our check, as it did no better between like cases than predicting no change. On Si its +1/0 levels were on average 0.31 eV too low (28%), and its 0/−1 levels 0.13 eV too high (12%). On SiC those of a C adatom over a second-layer C, which may not be the measured centre, were 2.01 eV too high (62%). On the hollow site, which was tried afterwards, its +1/0 level was 0.43 eV too low (13%), and its 0/−1 level 0.92 eV too high (28%). Against 46 measured levels of main-group defects in bulk crystals, placed in the middle of such stacks' channels, HSE06 gave a value for 43, and was 0.13 eV off on average (7% of the gap). That missed our marks, but beat predicting no change between like cases. Against 24 measured levels of transition metals placed likewise, HSE06 was 0.18 eV off on average (13% of the gap). That passed our check. Against 9 measured levels in insulators, which are less surely assigned, HSE06 gave a value for 7, and was 0.54 eV off on average (8% of the insulator's calculated gap), mostly too low. That missed our marks, but beat predicting no change between like cases. Against 36 measured valence offsets at insulators, HSE06 was 0.73 eV off on average (36% of their size), mostly too low. That missed our marks, but beat predicting no change between like cases. HSE06's isotropic hyperfine couplings were a median of 22% from 9 measured ones. That missed our marks, but beat predicting no change between like cases. This stack's HSE06 barrier for holes from Al₀.₂₅Ga₀.₇₅N into amorphous Si₃N₄, at its (0001) face, is 0.83 eV (19% of the latter layer's calculated gap) under one laboratory's measurement. This stack's HSE06 barrier for electrons from Al₀.₂₅Ga₀.₇₅N into amorphous Si₃N₄, at its (0001) face, is 0.70 eV (94%) over one laboratory's measurement. At the nitride's K centre (a dangling bond on Si with three N behind it), HSE06 had the neutral's spin on that Si, as measured, at 6 of 6 sites, and the measured negative U at 2 of 6 sites (with no value at 1). The mean of its two levels was 1.22 eV too low (27% of the gap). This is no independent check. A 4×4 k-mesh moved r²SCAN's formation energies of seven defects by up to 0.03 eV (about 1%) in a stack on Si that is 12 Å wide, and a Si vacancy's by 0.18 eV (about 5%) in one of 11 Å. The search for forms had one round unless the method says two, and it can miss a lower one, above all in a glass. After one round, a harder search put some charge over 0.1 eV lower in r²SCAN in 18 of 70 random defects, by 0.55 eV on average (19% of those formation energies) and up to 1.3. After two, a third round did so in 8 of 50 others, by 0.47 eV on average (23% of those formation energies) and up to 1.0. A state with fewer than two unpaired electrons had our DFT code's light search for lower electronic states, and its standard one lowered none of 180 such states. In 139 defects, VASP's r²SCAN levels on the same structures differed by 0.02 eV on average (0.8% of the first layer's HSE06 gap). In 73 cases drawn at random, a wider search from another seed found a passivated form over 0.1 eV lower in r²SCAN for 21, by up to 3.44 eV (74% of its binding energy). In 69 cases, VASP's r²SCAN binding energy on the same structures differed by 0.03 eV on average (0.5%).", "notes": ["The lone interstitial: In HSE06's charge +1 it brings the new bonds N5–Al50 and N65–H293. In HSE06's charge −1 it brings the new bonds Al50–H293, Al51–H293 and Al56–H293.", "In HSE06 the valence band of amorphous Si₃N₄ reaches into the gap of Al₀.₂₅Ga₀.₇₅N, to 0.75 eV, so a level or a Fermi level under that lies in that band.", "Bare: At a level outside the gap of Al₀.₂₅Ga₀.₇₅N, one of the two charges would in time give its carrier to those bands. It stays at the defect here, since this thin cell's gap is wider or its own atoms hold it.", "With the passivant: In charge +1 the atoms ended in different forms in HSE06 and r²SCAN, so part of their difference is one of structure.", "With the passivant: In charge +2 it lies 0.1 Å into the amorphous Si₃N₄ from interface 1, the metal face, (0001), of Al₀.₂₅Ga₀.₇₅N under Si₃N₄.", "With the passivant: In charge +1 it lies 0.0 Å into the Al₀.₂₅Ga₀.₇₅N from interface 1, the metal face, (0001), of Al₀.₂₅Ga₀.₇₅N under Si₃N₄."], "conventions": "Edges, levels and orbitals count from each functional's own valence edge of Al₀.₂₅Ga₀.₇₅N, where that layer comes nearest to the bare defect, though a lone interstitial inside that layer counts from the edge at its own place. A built-in field makes that edge vary with depth, which moves any energy that changes the charge. A binding energy is what it takes to remove the passivant, and a reaction energy is negative where passivation gives energy off. An energy at an edge or at mid-gap has the Fermi level there in Al₀.₂₅Ga₀.₇₅N, and each defect in its lowest held charge. Atoms keep their numbers in the clean stack, added ones follow those, and z runs across the layers. Each near atom is at its periodic image nearest the defect, so a bond may cross the cell's edge. An IAO charge is an atom's charge in our DFT code's intrinsic atomic orbitals.", "band_edges_eV": {"HSE06": {"Al₀.₂₅Ga₀.₇₅N": {"valence": 0.0, "conduction": 3.72}, "amorphous Si₃N₄": {"valence": 0.75, "conduction": 5.2}}, "HISS": {"Al₀.₂₅Ga₀.₇₅N": {"valence": 0.0, "conduction": 4.6}, "amorphous Si₃N₄": {"valence": 0.68, "conduction": 5.96}}, "TASK": {"Al₀.₂₅Ga₀.₇₅N": {"valence": 0.0, "conduction": 3.68}, "amorphous Si₃N₄": {"valence": 0.84, "conduction": 5.36}}, "r²SCAN": {"Al₀.₂₅Ga₀.₇₅N": {"valence": 0.0, "conduction": 2.9}, "amorphous Si₃N₄": {"valence": 0.81, "conduction": 4.36}}, "G₀W₀ from HSE06, in the bulk crystal, on HSE06's scale, with no like correction to the defect's levels": {"known_error": "G₀W₀'s edges aren't shown to be better than the hybrids'. It has no vertex terms or vibrations, its gap of Si is 1.41 eV, or 26% over the 1.12 measured at room temperature, and a start from r²SCAN made seven crystals' gaps 6 to 15% narrower.", "Al₀.₂₅Ga₀.₇₅N": {"valence": -0.83, "conduction": 3.66}}}, "reaction_energy_at_mid-gap_eV": {"exchanging atoms with H₂ molecules": {"HSE06": -0.51, "HISS": -0.53, "r²SCAN": -0.31}}, "effect on the gap of Al₀.₂₅Ga₀.₇₅N": {"bare, it has the charge +1 across the gap, as a fixed charge or an ionised donor; with the passivant, it has a deep level in the gap": ["HSE06", "TASK", "r²SCAN"]}, "agreement_of_the_functionals": {"all_give_the_reaction_with_the_elements_one_sign": true}, "bare_at_mid-gap_in_HSE06": [{"charge": "+1", "net_spin_moment_mu_B": 0, "atoms": [{"atom": "O293", "bonds_angstrom": {"Ga118": 1.976, "Ga147": 2.009, "Ga146": 2.021, "Ga149": 2.055}, "bond_angles_degrees": [106.6, 109.1, 109.2, 110.4, 110.5, 111.0], "iao_charge": -0.71}], "new_bonds_angstrom": {"Ga118–O293": 1.98, "Ga146–O293": 2.02, "Ga147–O293": 2.01, "Ga149–O293": 2.05}, "largest_move_of_a_host_atom_angstrom": {"within 5 Å": 0.1, "beyond": 0.04}, "included_correction_for_periodic_images_eV": 0.12}], "passivated_in_HSE06": [{"charge": "+2", "net_spin_moment_mu_B": 0, "atoms": [{"atom": "O293", "bonds_angstrom": {"Ga149": 1.994, "Ga118": 2.012, "Ga146": 2.022, "Ga147": 2.022}, "bond_angles_degrees": [106.8, 107.7, 108.0, 109.1, 112.4, 112.7], "iao_charge": -0.71}, {"atom": "H294", "bonds_angstrom": {"N253": 1.024}, "iao_charge": 0.32}], "new_bonds_angstrom": {"Ga118–O293": 2.01, "Ga146–O293": 2.02, "Ga147–O293": 2.02, "Ga149–O293": 1.99, "N253–H294": 1.02}, "largest_move_of_a_host_atom_angstrom": {"within 5 Å": 0.13, "beyond": 0.07}, "included_correction_for_periodic_images_eV": 0.45, "near_atoms_angstrom": {"O293": [-0.15, -0.78, 0.2], "Ga147": [-1.58, 0.49, 0.85], "Ga149": [1.68, -0.25, 0.81], "Ga118": [-0.19, -0.81, -1.81], "N134": [-1.06, 2.24, 0.32], "N135": [2.04, 1.59, 0.5], "N104": [1.6, -0.25, -2.21], "N102": [-1.55, 0.46, -2.25], "Ga146": [-0.66, -2.62, 0.85], "Ga119": [-1.07, 2.26, -1.66], "Ga120": [2.06, 1.55, -1.56], "N238": [-1.53, 0.09, 2.69], "Ga150": [0.62, 2.9, 1.03], "N253": [1.5, -0.32, 2.78], "N131": [-3.29, -0.09, 0.19], "N101": [-0.67, -2.61, -2.27], "N105": [0.71, 2.75, -2.23], "H294": [1.71, 0.62, 3.13], "N243": [-0.35, -2.37, 2.72], "N128": [-2.38, -3.16, 0.21]}}, {"charge": "+1", "net_spin_moment_mu_B": 1, "atoms": [{"atom": "O293", "bonds_angstrom": {"Ga149": 1.998, "Ga118": 2.001, "Ga146": 2.015, "Ga147": 2.041}, "bond_angles_degrees": [107.4, 108.2, 108.4, 108.4, 112.1, 112.2], "iao_charge": -0.71}, {"atom": "H294", "bonds_angstrom": {"N253": 1.027}, "iao_charge": 0.32}, {"atom": "Ga150", "bonds_angstrom": {"N129": 1.997, "N134": 2.027, "N135": 2.065}, "bond_angles_degrees": [105.2, 106.6, 107.0], "iao_charge": 0.58, "iao_charge_in_the_clean_stack": 0.89}], "new_bonds_angstrom": {"Ga118–O293": 2.0, "Ga146–O293": 2.02, "Ga147–O293": 2.04, "Ga149–O293": 2.0, "N253–H294": 1.03}, "largest_move_of_a_host_atom_angstrom": {"within 5 Å": 0.26, "beyond": 0.19}, "hirshfeld_spins": {"Ga150": 0.35, "N135": 0.12, "N155": 0.08}, "hyperfine_couplings_MHz": [{"atom": "Ga150", "isotope": "Ga-69", "isotropic": 3263.3, "principal_values": [3198.9, 3209.7, 3381.4]}, {"atom": "N135", "isotope": "N-14", "isotropic": 107.8, "principal_values": [103.0, 103.5, 116.9]}, {"atom": "N155", "isotope": "N-14", "isotropic": 56.8, "principal_values": [53.6, 53.9, 62.7]}, {"atom": "Ga142", "isotope": "Ga-69", "isotropic": 50.1, "principal_values": [48.1, 48.3, 54.0]}], "localised_orbitals": [{"eV": 2.87, "spin": "up", "filling": 1.0, "share_on_the_near_atoms": 0.61, "largest_shares": {"Ga150": 0.31, "N135": 0.12, "N155": 0.08, "H294": 0.06}}], "included_correction_for_periodic_images_eV": 0.12}, {"charge": "0", "net_spin_moment_mu_B": 0, "atoms": [{"atom": "O293", "bonds_angstrom": {"Ga118": 1.893, "Ga146": 1.897, "Ga147": 1.915}, "bond_angles_degrees": [113.1, 115.4, 116.0], "iao_charge": -0.76}, {"atom": "H294", "bonds_angstrom": {"N135": 1.011}, "iao_charge": 0.27}, {"atom": "N135", "bonds_angstrom": {"H294": 1.011, "Ga149": 1.888, "Ga150": 1.946, "Ga120": 1.946}, "bond_angles_degrees": [95.9, 100.1, 105.0, 111.9, 117.6, 121.1], "iao_charge": -0.8, "iao_charge_in_the_clean_stack": -0.83}, {"atom": "Ga142", "bonds_angstrom": {"N126": 2.023, "N240": 2.058, "N121": 2.076, "Ga149": 2.378}, "bond_angles_degrees": [89.6, 100.2, 105.2, 107.9, 118.3, 128.2], "iao_charge": 0.52, "iao_charge_in_the_clean_stack": 0.89}], "new_bonds_angstrom": {"Ga118–O293": 1.89, "N135–H294": 1.01, "Ga142–Ga149": 2.38, "Ga146–O293": 1.9, "Ga147–O293": 1.92}, "broken_bonds_angstrom": {"N135–Ga142": 3.09}, "largest_move_of_a_host_atom_angstrom": {"within 5 Å": 0.98, "beyond": 0.33}, "localised_orbitals": [{"eV": 1.52, "spin": "both", "filling": 1.0, "share_on_the_near_atoms": 0.33, "largest_shares": {"Ga142": 0.25, "Ga149": 0.2, "N126": 0.1, "N240": 0.07}}], "included_correction_for_periodic_images_eV": 0.0}], "hydrogen's_vibrations_in_r²SCAN": {"charge": "+2", "stretches_with_only_that_bond's_atoms_moving_per_cm": [{"bond": "N253–H294", "length_angstrom": 1.027, "with_H": {"harmonic": 3345, "anharmonic_fundamental": 3181}, "with_D": {"harmonic": 2444, "anharmonic_fundamental": 2356}}], "harmonic_modes_of_its_H_with_all_other_atoms_held_per_cm": [981, 1094, 3240], "their_zero_point_energy_eV": {"H": 0.329, "D": 0.233}}, "higher_forms_with_the_passivant": {"charge +2": {"r²SCAN": [{"eV_higher": 0.08, "net_spin_moment_mu_B": 0, "new_bonds_angstrom": {"Ga118–O293": 2.01, "Ga146–O293": 1.96, "Ga147–O293": 2.02, "Ga149–O293": 2.06, "N243–H294": 1.03}}, {"eV_higher": 0.71, "net_spin_moment_mu_B": 0, "new_bonds_angstrom": {"Ga118–O293": 2.01, "Ga146–O293": 2.02, "Ga147–O293": 1.95, "Ga149–O293": 2.07, "N238–H294": 1.02}}, {"eV_higher": 1.61, "net_spin_moment_mu_B": 0, "new_bonds_angstrom": {"Ga118–O293": 1.93, "N130–H294": 1.02, "Ga146–N290": 2.02, "Ga147–O293": 1.93, "Ga149–O293": 1.95}, "broken_bonds_angstrom": {"N130–Ga146": 3.27}}, {"eV_higher": 1.9, "net_spin_moment_mu_B": 0, "new_bonds_angstrom": {"Ga118–O293": 1.99, "N135–H294": 1.03, "Ga146–O293": 2.0, "Ga147–O293": 2.02, "Ga149–O293": 2.06}, "broken_bonds_angstrom": {"N135–Ga142": 2.93}}, {"eV_higher": 2.05, "net_spin_moment_mu_B": 0, "new_bonds_angstrom": {"Ga118–O293": 2.0, "N130–H294": 1.02, "Ga146–O293": 2.02, "Ga147–O293": 2.03, "Ga149–O293": 2.08}}, {"eV_higher": 2.12, "net_spin_moment_mu_B": 0, "new_bonds_angstrom": {"N104–H294": 1.02, "Ga108–H294": 1.86, "Ga118–O293": 1.97, "Ga146–O293": 2.03, "Ga147–O293": 2.03, "Ga149–O293": 2.06}, "broken_bonds_angstrom": {"N104–Ga108": 2.58}}, {"eV_higher": 2.16, "net_spin_moment_mu_B": 0, "new_bonds_angstrom": {"Ga118–O293": 2.0, "N123–H294": 1.03, "Ga146–O293": 2.04, "Ga147–O293": 2.03, "Ga149–O293": 2.04}}, {"eV_higher": 2.2, "net_spin_moment_mu_B": 0, "new_bonds_angstrom": {"N101–H294": 1.02, "Ga115–H294": 1.86, "Ga118–O293": 1.96, "Ga146–O293": 2.02, "Ga147–O293": 2.03, "Ga149–O293": 2.07}, "broken_bonds_angstrom": {"N101–Ga115": 2.54}}]}, "charge +1": {"HSE06": [{"eV_higher": 0.95, "net_spin_moment_mu_B": 1, "new_bonds_angstrom": {"Ga118–O293": 1.91, "N135–H294": 1.02, "Ga142–Ga149": 2.75, "Ga146–O293": 1.92, "Ga147–O293": 1.93}, "broken_bonds_angstrom": {"N135–Ga142": 3.0}}], "r²SCAN": [{"eV_higher": 0.2, "net_spin_moment_mu_B": 1, "new_bonds_angstrom": {"Ga118–O293": 1.9, "N130–H294": 1.02, "Ga146–N290": 2.02, "Ga147–O293": 1.91, "Ga149–O293": 1.92}, "broken_bonds_angstrom": {"N130–Ga146": 3.15}}, {"eV_higher": 0.4, "net_spin_moment_mu_B": 1, "new_bonds_angstrom": {"Ga118–O293": 1.89, "N130–H294": 1.02, "Ga146–Ga147": 2.76, "Ga146–N290": 2.19, "Ga147–O293": 1.93, "Ga149–O293": 1.89}, "broken_bonds_angstrom": {"N130–Ga146": 3.15}}, {"eV_higher": 0.49, "net_spin_moment_mu_B": 1, "new_bonds_angstrom": {"Ga118–O293": 1.97, "N123–H294": 1.06, "Ga146–O293": 1.98, "Ga147–O293": 1.95, "Ga149–O293": 2.12, "Ga149–H294": 1.79}, "broken_bonds_angstrom": {"N123–Ga149": 2.83}}, {"eV_higher": 0.64, "net_spin_moment_mu_B": 1, "new_bonds_angstrom": {"Ga118–O293": 1.97, "Ga146–O293": 1.97, "Ga147–O293": 1.99, "Ga149–H294": 1.76, "O293–H294": 1.11}}]}, "charge 0": {"HSE06": [{"eV_higher": 0.1, "net_spin_moment_mu_B": 0, "new_bonds_angstrom": {"Ga118–O293": 1.86, "Ga146–O293": 1.84, "Ga147–O293": 1.9, "Ga149–H294": 1.53}}], "r²SCAN": [{"eV_higher": 0.05, "net_spin_moment_mu_B": 0, "new_bonds_angstrom": {"Ga118–O293": 1.85, "Ga146–O293": 1.84, "Ga147–O293": 1.91, "Ga149–H294": 1.53}}, {"eV_higher": 0.1, "net_spin_moment_mu_B": 0, "new_bonds_angstrom": {"Ga118–O293": 2.01, "Ga118–H294": 1.88, "Ga120–H294": 1.8, "Ga146–O293": 1.93, "Ga147–O293": 2.01, "Ga149–O293": 2.08}}, {"eV_higher": 0.44, "net_spin_moment_mu_B": 0, "new_bonds_angstrom": {"Ga118–O293": 1.88, "Ga142–Ga149": 2.39, "Ga146–O293": 1.86, "Ga147–O293": 1.89, "N253–H294": 1.03}, "broken_bonds_angstrom": {"N135–Ga142": 3.18}}, {"eV_higher": 0.83, "net_spin_moment_mu_B": 0, "new_bonds_angstrom": {"Ga118–O293": 1.89, "N130–H294": 1.02, "Ga140–Ga146": 2.32, "Ga146–N290": 2.02, "Ga147–O293": 1.9, "Ga149–O293": 1.91, "N157–Si191": 2.12}, "broken_bonds_angstrom": {"N130–Ga146": 3.27, "Ga140–N157": 3.22}}, {"eV_higher": 1.56, "net_spin_moment_mu_B": 0, "new_bonds_angstrom": {"Ga118–O293": 1.85, "N130–H294": 1.03, "Ga146–Ga147": 2.56, "Ga147–O293": 1.93, "Ga149–O293": 1.85}, "broken_bonds_angstrom": {"N130–Ga146": 2.95}}]}}, "run_times": ["r²SCAN relaxation in our DFT code, 25 runs (292 to 293 atoms): 58 to 549 s each on 16 vCPUs (AMD EPYC, Intel Xeon).", "search of the defect's forms with the learned potential PET-MAD, 6 runs (292 to 293 atoms): 217 to 864 s each on 16 vCPUs (AMD EPYC, Intel Xeon).", "r²SCAN single point with a search for lower states in our DFT code, 4 runs (292 to 293 atoms): 136 to 545 s each on 16 vCPUs (AMD EPYC, Intel Xeon).", "r²SCAN rough single points on the proposed forms in our DFT code, 18 runs (292 to 293 atoms): 68 to 198 s each on 16 vCPUs (AMD EPYC, AMD EPYC 9755, Intel Xeon, Intel Xeon 6975P-C).", "r²SCAN relaxation in our DFT code, 42 runs (292 to 293 atoms): 12 to 41 s each on one H100.", "relaxations with a learned potential, and not DFT, 15 runs (292 to 293 atoms): 4 to 27 s each on one shared H100.", "r²SCAN single point with a search for lower states in our DFT code, 8 runs (292 to 293 atoms): 12 to 21 s each on one H100.", "HSE06 relaxation in our DFT code (292 atoms): 342 s on 16 vCPUs (AMD EPYC).", "HSE06 single point with a search for lower states in our DFT code, 4 runs (292 to 293 atoms): 33 to 58 s each on one H200.", "HSE06 relaxation in our DFT code, 11 runs (292 to 293 atoms): 17 to 62 s each on one H100.", "HSE06 single point with a search for lower states in our DFT code, 5 runs (292 to 293 atoms): 36 to 42 s each on one H100.", "HISS single point with a search for lower states in our DFT code, 5 runs (292 to 293 atoms): 58 to 73 s each on one H100.", "HISS single point with a search for lower states in our DFT code (292 atoms): 59 s on one H200.", "TASK single point with a search for lower states in our DFT code, 5 runs (292 to 293 atoms): 13 to 18 s each on one H100.", "TASK single point with a search for lower states in our DFT code (292 atoms): 134 s on 16 vCPUs (AMD EPYC).", "r²SCAN displacements of hydrogen in our DFT code (293 atoms): 740 s on 16 vCPUs (AMD EPYC 9755).", "HSE06 relaxation in our DFT code, 5 runs (293 atoms): 14 to 27 s each on one H200."]}